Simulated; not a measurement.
{"formula": "FeAs2", "space_group": "Pnnm", "property": "effective masses", "method": {"name": "r²SCAN without spin–orbit coupling or phonons, as the bare bands' conductivity masses, averaged over each edge's carriers at 300 K", "program": "The DFT code and BoltzTraP2 26.3.1", "known_error": "We have no test on the edges of a gap that may lie between d levels, whose masses depend strongly on the functional."}, "notes": ["A carrier's mass is the harmonic mean over directions.", "The distance to the next band is the least at one k-point, among the states within 0.1 eV of the edge.", "Spin–orbit coupling splits a degenerate valence top, and can make the holes' density-of-states mass lighter.", "Coordinates of k are in the reciprocal axes of the conventional cell."], "caution": "Some of these results are doubtful; see the notes after them.", "structure": {"cell": {"a": 5.25, "b": 5.966, "c": 2.873}, "sites": [["Fe", "2a", 0, 0, 0], ["As", "4g", 0.1787, 0.363, 0]], "relaxed_in": "r²SCAN", "starting_structure": "a measured one from the Crystallography Open Database"}, "values": {"electron_mass_mₑ": 1.4, "electron_masses_by_direction_mₑ": {"along a": 1.1, "along c": 1.1, "along b": 3.0}, "electron_density_of_states_mass_mₑ": 2.4, "effective_density_of_conduction_states_at_300_K_per_cm3": 9.6e+19, "conduction_bottom_at": "near k = (0, 0, 0.27)", "distance_to_the_next_conduction_band_eV": 0.33, "hole_mass_mₑ": 2.0, "hole_masses_by_direction_mₑ": {"along a": 1.4, "along b": 2.4, "along c": 2.6}, "hole_density_of_states_mass_mₑ": 6.9, "effective_density_of_valence_states_at_300_K_per_cm3": 4.6e+20, "valence_top_at": "near k = (0, 0.48, 0.2)", "distance_to_the_next_valence_band_eV": 0.0}, "ground_state": {"method": "r²SCAN", "program": "dft", "energy_above_hull_meV_per_atom": 0, "magnetic_order": "none"}, "notes_on_the_results": {"notes": ["Two bands meet at the valence top.", "HSE06 puts the valence top at zone-boundary point k = (0.5, 0.5, 0.5), so the holes' masses may differ from these.", "The gap of these bands, 0.51 eV, is well under HSE06's with spin–orbit coupling, 1.29, but HSE06 can overstate the gaps of such compounds, so either may be the nearer.", "The remaining notes are on the crystal's structure and ground state.", "At its size, the gap in r²SCAN is typically 20 to 40% too narrow, by our tests, and can be under half the real one."]}, "run_times": {"this_property": ["r²SCAN single point with band energies, 6 runs (6 atoms, 270 k-points): from 7 s (bands at 2 k-points) to 18 s (bands at 320 k-points) on 4 vCPUs (AMD EPYC), summing to 79 s.", "BoltzTraP2, band interpolation and Boltzmann transport (6 atoms, 6 bands, 608 irreducible k-points): 16 s on 4 vCPUs (AMD EPYC).", "Together these used 6.3 vCPU-minutes."]}}